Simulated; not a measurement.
{"material": "SrZr₀.₅Sn₀.₅O₃/KSbO₃ on SrZr₀.₅Sn₀.₅O₃(001)", "family": "junctions of perovskite oxides", "design": {"substrate": "SrZr0.5Sn0.5O3", "face": "001", "first": "SrZr0.5Sn0.5O3", "second": "KSbO3"}, "method": "PAW at 520 eV. Each layer is relaxed in r²SCAN as a strained bulk crystal. Its band edges are those of a dielectric-dependent hybrid, which is PBE0 with its share of exact exchange set once to the inverse of the layer's electronic permittivity in r²SCAN. r²SCAN adds the shifts from a finer k-mesh and from spin–orbit coupling. The potentials at the atoms of an r²SCAN superlattice line up the two layers, whose middles are held while the interfaces relax, and the barriers are the mean of its two interfaces'.", "check_against_measurements": {"summary": "The barrier for holes was compared with five measured junctions (Schafranek et al., 2011; Treske et al., 2015; Baniecki et al., 2017; Kim et al., 2019; Hoffmann et al., 2026), which are too few for a verdict. Two of the five are photoemission values that their authors think 0.3 and 0.4 eV too small, and two more junctions were left out since laboratories disagree. Its mean error was 0.58 eV in a value, more than the measured values' mean size of 0.34 eV, and 0.43 eV in a change between two junctions, which beats predicting no change (0.73 eV) only through one of the five. Two barriers calculated as 1.1 eV were measured as 0.16 and 0.30 eV, and one calculated as −0.54 eV as 0.15 eV. HSE06, which hadn't been chosen beforehand, did better on the same five, with 0.37 eV in a value and 0.16 eV in a change. The barrier for electrons did worse than predicting no change, with a mean error of 1.2 eV on six junctions, whose values were derived from valence offsets and gaps, or from tunnelling fits that their authors call underestimates (Kim et al., 2017 and 2019; Cho et al., 2021). Alloys and the gaps are unchecked.", "properties": {"barrier for holes": {"bar": "missed, with too few cases, an error in a change of 0.43 eV, against a bar of 0.35 and 0.73 for predicting no change, and an error in a value of 0.58 eV, against a bar of 0.17", "least_change_taken_as_resolved": "0.75 eV"}}, "failed": {"barrier for electrons": "an error in a change of 0.83 eV, against a bar of 0.13 and 0.27 for predicting no change"}}, "no_result": "A layer has next to no gap in r²SCAN, so it has no permittivity to set the hybrid by.", "run_times": ["r²SCAN relaxation of a strained layer in the DFT code, 4 runs (20 atoms): 34 to 73 s each on 16 vCPUs (AMD EPYC, Intel Xeon).", "r²SCAN bands and permittivity of a strained layer in the DFT code (20 atoms): 128 s on 16 vCPUs (Intel Xeon).", "r²SCAN bands and permittivity of a strained layer in the DFT code, with no result: 6 s on 16 vCPUs (AMD EPYC).", "r²SCAN relaxation of the superlattice (120 atoms): 234 s on 16 vCPUs (AMD EPYC)."]}